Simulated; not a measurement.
{"formula": "Cu2GeS3", "space_group": "Cc", "property": "orbital make-up of the electronic states", "method": {"name": "r²SCAN, with Löwdin's projections of the states", "program": "our DFT code", "known_error": "In our tests on 61 crystals, our DFT code and VASP agreed within 0.05 eV on a centre and 1 point on a share nine times in ten, but another choice of orbitals often changes a share by 10 to 60% of itself, and typically moves a centre by 0.1 eV, or by 0.3 for an early metal's d and 0.7 for a metal's p."}, "notes": ["Our DFT code projects the states on free atoms' orbitals, made orthogonal by Löwdin's method, and our own script averages over energy, so counts and shares are approximate.", "A shell's centre is the mean energy of the middle 80% of its filled states, over all its element's atoms, and its marks are the means around their 10% and 90% points. Its count includes its share of the bonds, so a formally empty shell has one too.", "Energies are from the valence-band top, and states are counted down to −12 eV, or −17 for Ge 4s, Ge 4p and S 3p. A shell may have gaps between its marks, so its centre is a mean and needn't be a level. Weight in a distant band can pull a mark far out, and the centre too.", "The shares of the highest filled and the lowest empty state are means over any states that are degenerate with them. Those within 0.3 eV can differ, since a flatter band nearby can outweigh that state.", "The rest of the states lies in shells that aren't named, such as most elements' outer s, or in no orbital, as between the atoms. Most metals' empty p shells aren't projected on, so their neighbours' counts and shares take in part of that weight.", "The remaining notes are on the crystal's structure and ground state.", "r²SCAN puts Cu's and Ag's filled d levels too high, so such a compound's gap is typically 0.6 to 1.1 eV too narrow, and can close."], "values": {"filled_shells": {"Cu 3d": {"electrons_per_atom": 9.7, "centre_eV": -2.2, "lower_mark_eV": -4.3, "upper_mark_eV": -1.0}, "Ge 4s": {"electrons_per_atom": 1.3, "centre_eV": -10.87, "lower_mark_eV": -15.9, "upper_mark_eV": -5.0}, "Ge 4p": {"electrons_per_atom": 2.2, "centre_eV": null, "lower_mark_eV": null, "upper_mark_eV": -2.4}, "S 3p": {"electrons_per_atom": 4.7, "centre_eV": -4.6, "lower_mark_eV": -7.2, "upper_mark_eV": -1.1}}, "shares_within_0.3_eV_of_the_valence_band_top_percent": {"Cu 3d": 49, "S 3p": 46, "Ge 4p": 2, "the rest": 3}, "shares_within_0.3_eV_of_the_conduction_band_bottom_percent": {"S 3p": 38, "Ge 4s": 22, "Cu 3d": 9, "Ge 4p": 4, "the rest": 27}, "shares_of_the_highest_filled_state_percent": {"S 3p": 48, "Cu 3d": 45, "Ge 4p": 3, "Ge 4s": 1, "the rest": 3}, "shares_of_the_lowest_empty_state_percent": {"S 3p": 29, "Ge 4s": 23, "Cu 3d": 6, "Ge 4p": 3, "the rest": 39}}, "structure": {"cell": {"a": 6.423, "b": 11.212, "c": 6.443, "beta": 109.04}, "sites": [["Cu", "4a", 0, 0.0847, 0], ["Cu", "4a", 0.0039, 0.2523, 0.4994], ["Ge", "4a", 0.0199, 0.4125, 0.0187], ["S", "4a", 0.3793, 0.0823, 0.1329], ["S", "4a", 0.3806, 0.2471, 0.626], ["S", "4a", 0.3839, 0.4155, 0.1242]], "relaxed_in": "r²SCAN", "starting_structure": "a calculated one from the Materials Project"}, "ground_state": {"method": "r²SCAN", "program": "our DFT code", "energy_above_hull_meV_per_atom": 9, "magnetic_order": "none"}, "notes_on_the_results": {"notes": ["Part of Ge 4p lies far down, among the s bands, which pull its lower mark down to −14.6 eV, and can pull its centre too, which comes out at −7.36 eV, so neither is given as a value."]}, "run_times": {"this_property": ["Our DFT code, r²SCAN single point with density of states (12 atoms, 180 k-points, 1,089-point k-mesh for the density of states): 37 s on 16 vCPUs (AMD EPYC)."]}}